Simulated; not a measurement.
{"formula": "Ta2Rh2InSb", "space_group": "I-42d", "property": "Seebeck coefficient against doping and temperature", "of": {"carriers": "electrons"}, "method": {"name": "Boltzmann equation at a constant relaxation time, on HSE06's bands with spin–orbit coupling, as our own script fitted them to its levels and r²SCAN's", "program": "The DFT code and BoltzTraP2 26.3.1", "known_error": "In our tests on 16 doped crystals with gaps under 1 eV in r²SCAN, it missed 66 measured coefficients by 20 μV/K in the median, and nine in ten by under 70."}, "notes": ["In an intermetallic compound of a transition metal, HSE06 can make the gap far too wide.", "Each mass is that of one parabolic band with as many electrons and the same conductivity or Seebeck coefficient.", "The values without an axis are for grains of all orientations side by side.", "While one sign of carrier conducts, the coefficient depends on how the relaxation time changes with energy, and not on its length. The second set of values has scattering in proportion to the density of states, which in doped crystals missed measurements by more, nearly always falling short, and sometimes had the wrong sign.", "The highest power factor is sought among the dopings of 10¹⁷ to 10²¹ per cm³ that give the coefficient the carriers' own sign, and leave the Fermi level within 0.5 eV of the gap.", "Doping only moves the Fermi level in the static crystal's bands, which is crude at 10²¹ per cm³. Phonon drag and polarons are left out, and whether the crystal can be so doped or so heated isn't calculated.", "The remaining notes are on the crystal's structure and ground state.", "In an intermetallic compound, boride, carbide or silicide of a transition metal, the gap in r²SCAN can be too wide as well as too narrow."], "structure": {"cell": {"a": 6.15, "c": 12.325}, "sites": [["Ta", "8c", 0, 0, 0.2463], ["Rh", "8d", 0.2592, 0.25, 0.125], ["In", "4a", 0, 0, 0], ["Sb", "4b", 0, 0, 0.5]], "relaxed_in": "r²SCAN", "starting_structure": "a calculated one from the Open Quantum Materials Database"}, "values": {"net_doping_per_cm3": [1e+18, 1e+19, 1e+20, 1e+21], "seebeck_coefficient_microvolt_per_K": {"300 K": [-472, -282, -123, -35], "600 K": [-585, -389, -204, -77], "900 K": [-648, -458, -267, -117]}, "seebeck_coefficient_with_scattering_by_density_of_states_microvolt_per_K": {"300 K": [-370, -186, -64, 3], "600 K": [-493, -298, -125, -4], "900 K": [-558, -365, -177, -26]}, "seebeck_coefficient_by_axis_microvolt_per_K": {"a": {"300 K": [-462, -273, -120, -41], "600 K": [-584, -387, -206, -86], "900 K": [-651, -462, -273, -127]}, "c": {"300 K": [-500, -305, -129, -19], "600 K": [-589, -392, -201, -51], "900 K": [-641, -445, -251, -88]}}, "conductivity_over_relaxation_time_1e18_per_ohm_m_s": {"300 K": [0.057, 0.56, 5.0, 29], "600 K": [0.046, 0.45, 4.2, 27], "900 K": [0.036, 0.36, 3.4, 24]}, "conductivity_over_relaxation_time_by_axis_1e18_per_ohm_m_s": {"a": {"300 K": [0.064, 0.62, 5.2, 32], "600 K": [0.049, 0.48, 4.4, 30], "900 K": [0.039, 0.38, 3.7, 27]}, "c": {"300 K": [0.043, 0.44, 4.5, 23], "600 K": [0.039, 0.39, 3.7, 21], "900 K": [0.03, 0.3, 2.8, 18]}}, "undoped_seebeck_coefficient_microvolt_per_K": {"600 K": -158, "900 K": -199}, "undoped_seebeck_coefficient_with_scattering_by_density_of_states_microvolt_per_K": {"600 K": -292, "900 K": -295}, "undoped_seebeck_coefficient_by_axis_microvolt_per_K": {"a": {"600 K": 6, "900 K": -98}, "c": {"600 K": -839, "900 K": -590}}, "undoped_conductivity_over_relaxation_time_1e18_per_ohm_m_s": {"600 K": 4.5e-05, "900 K": 0.0045}, "undoped_conductivity_over_relaxation_time_by_axis_1e18_per_ohm_m_s": {"a": {"600 K": 5.4e-05, "900 K": 0.0054}, "c": {"600 K": 2.6e-05, "900 K": 0.0028}}, "undoped_carriers_of_each_sign_per_cm3": {"600 K": 560000000000000.0, "900 K": 7.9e+16}, "fermi_level_above_the_conduction_band_bottom_eV": {"300 K": [-0.07, 0.0, 0.08, 0.28], "600 K": [-0.21, -0.09, 0.05, 0.26], "900 K": [-0.39, -0.21, -0.02, 0.22]}, "conductivity_mass_in_electron_masses": {"300 K": [0.49, 0.5, 0.57, 0.97], "600 K": [0.62, 0.62, 0.67, 1.0], "900 K": [0.79, 0.79, 0.83, 1.2]}, "seebeck_mass_in_electron_masses": {"300 K": [0.85, 0.88, 1.0, 1.2], "600 K": [1.0, 1.0, 1.1, 1.3], "900 K": [1.2, 1.2, 1.2, 1.5]}, "highest_power_factor_over_relaxation_time_1e10_W_per_m_K2_s": {"300 K": 7.5, "600 K": 19, "900 K": 33}, "doping_at_that_power_factor_per_cm3": {"300 K": 9e+19, "600 K": 2e+20, "900 K": 6e+20}, "seebeck_coefficient_at_that_power_factor_microvolt_per_K": {"300 K": -130, "600 K": -145, "900 K": -143}, "gap_of_these_bands_eV": 1.21}, "ground_state": {"method": "r²SCAN", "program": "dft", "energy_above_hull_meV_per_atom": 19, "magnetic_order": "none"}, "notes_on_the_results": {"notes": ["The bands are r²SCAN's, corrected by a fit to HSE06's own levels at 35 k-points. Near the edges the fit misses a point that is left out of it by about 4 meV, on average.", "The bands have a gap of 1.21 eV, against a gap of 0.86 eV in r²SCAN with spin–orbit coupling.", "Within 0.3 eV of their bottom, the conduction bands have minima at Γ (one valley) and at the zone-boundary point k = (0, 0, 1) (one valley, shared by 2 bands, 0.04 eV higher). Here k is in the reciprocal axes of the conventional cell. Valleys with a barrier of under 15 meV between them count as one. Where two bands cross, the interpolation can make the crossing look like a valley.", "The sums count the calculated bands' states within 1.2 eV of the band edges, with BoltzTraP2's limit on the Fermi function's argument (fd._FD_XMAX) set to 60. For the second set, our script finds the mean squared velocity at each energy in bins of 0.005 meV, on up to eight randomly shifted k-meshes.", "BoltzTraP2 interpolated the bands from 106 k-points that symmetry leaves distinct, and misses further points near the edges by about 3 meV. As a check, the sums were repeated with those further points in the interpolation, with other random shifts. That changes the given tables of Seebeck coefficients and conductivities by 3% or less, with a coefficient's size taken as at least 86 μV/K and at most 500.", "The undoped values hang on the gap, and the coefficient above all on the assumption that electrons and holes have the same relaxation time. At 600 and 900 K they hold only for a perfect crystal, since a real one's defects can outnumber so few carriers. At 300 K so few carriers cross the gap that they aren't given."]}, "run_times": {"this_property": ["r²SCAN+SOC single point with band energies, 6 runs (12 atoms, 75 k-points): from 13 s (bands at 12 k-points) to 50 s (bands at 27 k-points) on 16 vCPUs, summing to 3.0 min.", "Gaussian-process model of a hybrid's correction to the bands, 3 runs: 1 to 2 s each on 4 vCPUs (AMD EPYC), summing to 5 s.", "HSE06+SOC single point with band energies, 3 runs (12 atoms, 16 k-points, light settings): from 2.5 min (bands at 12 k-points) to 6.0 min (bands at 9 k-points) on 16 vCPUs, summing to 13 min.", "BoltzTraP2, band interpolation and Boltzmann transport, 2 runs (12 atoms, 32 bands): 24 s (130 irreducible k-points) and 25 s (106 irreducible k-points) on 4 vCPUs (AMD EPYC).", "BoltzTraP2, band interpolation and search for valleys (12 atoms, 32 bands, 106 irreducible k-points): 4 s on 4 vCPUs (AMD EPYC).", "Together these used 4.4 vCPU-hours."]}}